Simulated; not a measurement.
{"formula": "C16H11N3PtS4", "space_group": "P-1", "property": "orbital make-up of the electronic states", "method": {"name": "r²SCAN+rVV10, with Löwdin's projections of the states", "program": "our DFT code", "known_error": "In our tests on 61 crystals, our DFT code and VASP agreed within 0.05 eV on a centre and 1 point on a share nine times in ten, but another choice of orbitals often changes a share by 10 to 60% of itself, and typically moves a centre by 0.1 eV, or by 0.3 for an early metal's d and 0.7 for a metal's p."}, "notes": ["Our DFT code projects the states on free atoms' orbitals, made orthogonal by Löwdin's method, and our own script averages over energy, so counts and shares are approximate.", "A shell's centre is the mean energy of the middle 80% of its filled states, over all its element's atoms, and its marks are the means around their 10% and 90% points. Its count includes its share of the bonds, so a formally empty shell has one too.", "What a shell has below the lowest energy that is counted, as in the 2s bands of N, O and F, is left out, so its count can be short.", "Energies are from the valence-band top, and states are counted down to −12 eV. A shell may have gaps between its marks, so its centre is a mean and needn't be a level. Weight in a distant band can pull a mark far out, and the centre too.", "The shares of the highest filled and the lowest empty state are means over any states that are degenerate with them. Those within 0.3 eV can differ, since a flatter band nearby can outweigh that state.", "The rest of the states lies in shells that aren't named, such as most elements' outer s, or in no orbital, as between the atoms. Most metals' empty p shells aren't projected on, so their neighbours' counts and shares take in part of that weight.", "These states are calculated without spin–orbit coupling, which would split Pt 5d."], "caution": "The crystal's structure or ground state is in some doubt; see the notes after the results.", "structure": {"cell": {"a": 8.182, "b": 8.656, "c": 11.642, "alpha": 96.7, "beta": 102.41, "gamma": 89.65}, "sites": [["Pt", "2i", 0.127, 0.1387, 0.32], ["C", "2i", 0.0269, 0.3145, 0.5339], ["C", "2i", 0.0727, 0.6506, 0.3848], ["C", "2i", 0.0905, 0.1235, 0.8315], ["C", "2i", 0.1169, 0.696, 0.9436], ["C", "2i", 0.1546, 0.8859, 0.5686], ["C", "2i", 0.1813, 0.6119, 0.0446], ["C", "2i", 0.1876, 0.0056, 0.6693], ["C", "2i", 0.2184, 0.7383, 0.3965], ["C", "2i", 0.2258, 0.2257, 0.8634], ["C", "2i", 0.2318, 0.5368, 0.1255], ["C", "2i", 0.2585, 0.857, 0.4885], ["C", "2i", 0.2982, 0.6673, 0.8139], ["C", "2i", 0.3271, 0.1054, 0.6977], ["C", "2i", 0.3477, 0.2156, 0.796], ["C", "2i", 0.4298, 0.1862, 0.2003], ["C", "2i", 0.4641, 0.292, 0.298], ["N", "2i", 0.0115, 0.8004, 0.5561], ["N", "2i", 0.0707, 0.0148, 0.7372], ["N", "2i", 0.1624, 0.6216, 0.8363], ["H", "2i", -0.0197, 0.6978, 0.9279], ["H", "2i", -0.0061, 0.1266, 0.8821], ["H", "2i", 0.0337, 0.557, 0.3136], ["H", "2i", 0.1413, 0.3795, 0.5396], ["H", "2i", 0.1614, 0.8182, 0.964], ["H", "2i", 0.235, 0.3117, 0.94], ["H", "2i", 0.2724, 0.4683, 0.1966], ["H", "2i", 0.2986, 0.7155, 0.3338], ["H", "2i", 0.3716, 0.9262, 0.5002], ["H", "2i", 0.4197, 0.0949, 0.6437], ["H", "2i", 0.4573, 0.2917, 0.8205], ["S", "2i", 0.2584, 0.0594, 0.1714], ["S", "2i", 0.3375, 0.3124, 0.4007], ["S", "2i", 0.3647, 0.5823, 0.6872], ["S", "2i", 0.4374, 0.8159, 0.8989]], "relaxed_in": "r²SCAN+rVV10", "starting_structure": "a measured one from the Crystallography Open Database"}, "values": {"filled_shells": {"Pt 5d": {"electrons_per_atom": 8.5, "centre_eV": -3.02, "lower_mark_eV": -6.6, "upper_mark_eV": -1.3}, "C 2p": {"electrons_per_atom": 2.6, "centre_eV": -5.98, "lower_mark_eV": -9.5, "upper_mark_eV": -2.5}, "N 2p": {"electrons_per_atom": 3.3, "centre_eV": -5.78, "lower_mark_eV": -9.5, "upper_mark_eV": -2.1}, "H 1s": {"electrons_per_atom": 0.6, "centre_eV": -7.21, "lower_mark_eV": -9.7, "upper_mark_eV": -4.5}, "S 3p": {"electrons_per_atom": 4.0, "centre_eV": -3.96, "lower_mark_eV": -8.0, "upper_mark_eV": -1.0}}, "shares_within_0.3_eV_of_the_valence_band_top_percent": {"S 3p": 51, "C 2p": 32, "N 2p": 7, "Pt 5d": 6, "H 1s": 1, "the rest": 4}, "shares_within_0.3_eV_of_the_conduction_band_bottom_percent": {"C 2p": 62, "N 2p": 24, "S 3p": 5, "Pt 5d": 5, "the rest": 4}, "shares_of_the_highest_filled_state_percent": {"S 3p": 55, "C 2p": 27, "Pt 5d": 9, "N 2p": 6, "the rest": 4}, "shares_of_the_lowest_empty_state_percent": {"C 2p": 63, "N 2p": 26, "Pt 5d": 4, "S 3p": 2, "the rest": 4}}, "ground_state": {"method": "r²SCAN+rVV10", "program": "our DFT code", "energy_above_hull_meV_per_atom": 304, "magnetic_order": "none"}, "notes_on_the_results": {"notes": ["The remaining notes are on the crystal's structure and ground state.", "In our tests on crystals of molecules, so narrow a gap in r²SCAN+rVV10 was typically 25 to 40% narrower than HSE06's."]}, "run_times": {"this_property": ["Our DFT code, r²SCAN+rVV10 single point with density of states (70 atoms, 36 k-points, 245-point k-mesh for the density of states): 2.8 min on 16 vCPUs (AMD EPYC)."]}}